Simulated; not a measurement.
{"formula": "CuNbO3", "space_group": "C2/m", "property": "point defect", "of": {"defect": "O vacancy", "site": ["O", "4i", 0.1287, 0, 0.4435]}, "method": {"name": "DD-RSH-CAM supercell at one k-point, with the atoms held where r²SCAN left them after a search in PBEsol, and corrected for its size", "program": "VASP 6.6.1, with our DFT code for the band gap and the permittivities, and pydefect 0.10.1 for the correction", "known_error": "Seven anion vacancies' levels were 0.2 eV from measured ones on average."}, "notes": ["Only the nearest neighbours are listed, so longer bonds may be left out.", "The remaining notes are on the crystal's structure and ground state.", "r²SCAN binds monovalent Cu in oxides too weakly against divalent Cu and the metal, by about 0.1 eV for each Cu atom in our test against measurement. So it makes Cu₂O unstable against CuO and Cu, though the real one is stable.", "r²SCAN puts Cu's and Ag's filled d levels too high, so such a compound's gap is typically 0.8 to 1.5 eV too narrow, and can close."], "caution": "Some of these results are doubtful; see the notes after them.", "values": {"host_band_gap_eV": 3.12, "stable_charges": [2, 0], "further_charges_may_be_stable": true, "transition_levels": [{"charges": "+2/0", "above_valence_band_eV": 2.02, "below_conduction_band_eV": 1.1}]}, "structure": {"cell": {"a": 9.545, "b": 8.549, "c": 6.746, "beta": 90.47}, "sites": [["Cu", "4g", 0, 0.1536, 0], ["Cu", "4i", 0.2184, 0, 0.2057], ["Nb", "4h", 0, 0.2015, 0.5], ["Nb", "4i", 0.2519, 0, 0.7297], ["O", "4i", 0.1287, 0, 0.4435], ["O", "4i", 0.3161, 0, 0.9803], ["O", "8j", 0.0956, 0.1636, 0.761], ["O", "8j", 0.131, 0.3381, 0.3913]], "relaxed_in": "r²SCAN", "starting_structure": "a measured one from the Crystallography Open Database"}, "ground_state": {"method": "r²SCAN", "program": "our DFT code", "energy_above_hull_meV_per_atom": 32, "magnetic_order": "none"}, "notes_on_the_results": {"notes": ["Charges from +2 to 0 were calculated, in a supercell of 80 atoms whose images lie 10.9 Å apart. There, at one mean-value k-point, away from Γ, VASP relaxed nine defect structures with PBEsol, and then, with r²SCAN, the best at each charge that the defect held. A relaxation stops, often at its first step in the second functional, once it is predicted to gain under 4 meV more in the first or 8 meV in the second, and that gain is counted. One that runs out of steps may have up to 50 meV left. The size correction (after Kumagai and Oba) uses a static permittivity of 10 to 26 by axis. Of three sites it is on the one that is lowest at a charge of +2, by 0.03 and 0.84 eV in PBEsol. Its other charges were started only there, and on another site its levels may differ. Of the four sites that O has, only three were calculated.", "VASP then ran DD-RSH-CAM on four of the defect's structures and on the perfect cell, with the atoms held. Those are the states that were stable in r²SCAN or might become so, and the hybrid hasn't tested any other charge. The valence-band top is the perfect cell's highest level, moved by r²SCAN's step from its k-point to the true top, and the gap of 3.1 eV is DD-RSH-CAM's by our DFT code. DD-RSH-CAM's share of exact exchange falls from 100% at short range to 17% at long range, which is the inverse of the crystal's electronic permittivity, and is half way between at 0.4 Å. Where a band edge is made of d levels whose shell isn't full, DD-RSH-CAM's gap can be far too wide: by 1 to 3 eV in the monoxides from MnO to NiO (Liu et al., 2020, J. Phys.: Condens. Matter 32, 015502). In our tests it is 0.7 eV too wide in TiO₂, whose shell is empty, and in LiCoO₂, whose cobalt has no moment, it is 6.5 eV where HSE06 gives 4.2. In our tests DD-RSH-CAM gives Cu₂O its measured gap, but makes those of CuCl, CuBr and CuI 0.5 to 0.8 eV too wide.", "As the Fermi level rises through the gap, the defect's charge goes from +2 to 0. (+2/0) lies 2.02 eV above the valence-band top and 1.10 eV below the conduction-band bottom. It takes more than one electron at once, but there the charge +1 lies 0.09 eV higher, so near that a negative U isn't shown. No negative state was found to be stable in the gap.", "Counting from the valence-band top, the study from r²SCAN's energies, in HSE06's gap of 2.2 eV, has (+2/0) at 1.51 eV. That puts (+2/0) 0.70 eV below HSE06's conduction-band bottom.", "At a charge of +2, one Cu atom nearby moves 1.3 Å, and then has 3 O at 1.83 to 2.21 Å. At a charge of 0, its nearest Cu (at first 1.82 Å away) moves about 0.6 Å inwards, and its 2 nearest Nb (at first 2.15 Å away) move by under 0.05 Å on average.", "At a charge of +1, DD-RSH-CAM leaves a force of 0.8 eV/Å, net of any in the perfect cell, on an atom of a localised state that misses being stable by 0.09 eV, so that state might gain up to some tenths of an eV by relaxing.", "No run was made at a negative charge, since the search stops where PBEsol shows no level of the defect's own for more electrons, so such a state isn't ruled out."]}, "run_times": {"this_property": ["Our DFT code, r²SCAN DFPT permittivity and Born charges with their ground state (20 atoms, 96 k-points, further k-points of its own for the field's response): 58 s on 16 vCPUs (AMD EPYC).", "Our DFT code, RPA@r²SCAN dielectric matrix at one q-point with its ground state (20 atoms, 2 k-points, 1,148 empty bands, 150 eV screening cutoff): 30 s on 16 vCPUs (AMD EPYC).", "Our DFT code, DD-RSH-CAM single point (20 atoms, 75 k-points): 4.1 min on 16 vCPUs (AMD EPYC).", "Our DFT code, DD-RSH-CAM's screened stand-in single point with band energies (20 atoms, 75 k-points, bands at 5 k-points): 6.2 min on 16 vCPUs (AMD EPYC).", "Our DFT code, r²SCAN single point (20 atoms, 36 k-points): 9 s on 4 vCPUs (AMD EPYC).", "Our DFT code, HSE06 single point with band energies (20 atoms, 75 k-points, bands at 5 k-points): 4.6 min on 16 vCPUs (AMD EPYC).", "Our DFT code, r²SCAN single point with band energies (20 atoms, 72 k-points, bands at 4 k-points): 12 s on 4 vCPUs (AMD EPYC).", "Our DFT code, r²SCAN DFPT Γ-point phonons, permittivity and Born charges with their ground state (20 atoms, 96 k-points, further k-points of its own for the field's response): 1.8 min on 16 vCPUs (AMD EPYC).", "pydefect, finite-size charge corrections, 16 runs: 1 to 6 s each on 4 vCPUs (AMD EPYC), summing to 54 s.", "Its runs, timed or not, include those on the perfect crystal, and the semilocal search for the defect's structures."]}}